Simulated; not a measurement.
{"formula": "BaCu9Sn4", "space_group": "I4/mcm", "property": "orbital make-up of the electronic states", "method": {"name": "r²SCAN, with Löwdin's projections of the states", "program": "our DFT code", "known_error": "In our tests on 61 crystals, our DFT code and VASP agreed within 0.05 eV on a centre and 1 point on a share nine times in ten, but another choice of orbitals often changes a share by 10 to 60% of itself, and typically moves a centre by 0.1 eV, or by 0.3 for an early metal's d and 0.7 for a metal's p."}, "notes": ["Our DFT code projects the states on free atoms' orbitals, made orthogonal by Löwdin's method, and our own script averages over energy, so counts and shares are approximate.", "A shell's centre is the mean energy of the middle 80% of its filled states, over all its element's atoms, and its marks are the means around their 10% and 90% points. Its count includes its share of the bonds, so a formally empty shell has one too.", "Energies are from the Fermi level, and states are counted down to −12 eV, or −17 for Ba 5p, Sn 5s and Sn 5p. A shell may have gaps between its marks, so its centre is a mean and needn't be a level. Weight in a distant band can pull a mark far out, and the centre too.", "Densities of states are of both spins, and are converged to about 5%, except beside narrow peaks and in dips. Those at the Fermi level are averaged over about 0.1 eV, so beside a steep edge they take in its tail.", "The rest of the states lies in shells that aren't named, such as most elements' outer s, or in no orbital, as between the atoms. Most metals' empty p shells aren't projected on, so their neighbours' counts and shares take in part of that weight.", "The empty d shell of Ba is projected on for the shares, and not for the counts.", "The d shell of Ba is wide enough to take in part of the neighbours' states, so its weight at the Fermi level can be too high.", "These states are calculated without spin–orbit coupling, which would split Ba 5p and Sn 5p."], "values": {"filled_shells": {"Ba 5p": {"electrons_per_atom": 6.0, "centre_eV": -13.53, "lower_mark_eV": -13.6, "upper_mark_eV": -12.3}, "Cu 3d": {"electrons_per_atom": 9.8, "centre_eV": -3.24, "lower_mark_eV": -4.4, "upper_mark_eV": -2.2}, "Sn 5s": {"electrons_per_atom": 1.5, "centre_eV": -7.9, "lower_mark_eV": -10.3, "upper_mark_eV": -2.4}, "Sn 5p": {"electrons_per_atom": 3.4, "centre_eV": -3.48, "lower_mark_eV": -7.1, "upper_mark_eV": -0.8}}, "states_at_the_fermi_level_per_eV_per_atom": 0.18, "mean_states_per_eV_per_atom_in_ranges_from_the_fermi_level": {"−1.5 to 0 eV": 0.41, "−0.3 to 0 eV": 0.21, "0 to 0.3 eV": 0.17, "0 to 1.5 eV": 0.24}, "shares_at_the_fermi_level_percent": {"Sn 5p": 34, "Cu 3d": 18, "Ba 5d": 15, "Sn 5s": 3, "the rest": 30}, "states_at_the_fermi_level_per_eV_per_atom_of_its_element": {"Ba 5d": 0.37, "Cu 3d": 0.052, "Sn 5s": 0.019, "Sn 5p": 0.22}}, "structure": {"cell": {"a": 8.674, "c": 12.498}, "sites": [["Ba", "4a", 0, 0, 0.25], ["Cu", "4d", 0, 0.5, 0], ["Cu", "16k", 0.0554, 0.2051, 0], ["Cu", "16l", 0.1075, 0.6075, 0.3263], ["Sn", "16l", 0.1844, 0.6844, 0.1242]], "relaxed_in": "r²SCAN", "starting_structure": "a calculated one from the Materials Project"}, "ground_state": {"method": "r²SCAN", "program": "our DFT code", "energy_above_hull_meV_per_atom": 0, "magnetic_order": "none"}, "notes_on_the_results": {"notes": ["Within 1.5 eV of the Fermi level the density of states, per eV and atom and averaged over about 0.1 eV, is highest (0.63) at −1.25 eV. Within 1.5 eV of the Fermi level it is lowest (0.17) at +0.10 eV."]}, "run_times": {"this_property": ["Our DFT code, r²SCAN single point with density of states, 2 runs (28 atoms, 6×6×6 k-mesh, 11×11×11 k-mesh for the density of states): 2.3 min each on 16 vCPUs (AMD EPYC).", "Of these, the runs added for the analysis of the shells (methods run: r²SCAN) used 37 vCPU-minutes.", "Of these, the runs added for the analysis of the Fermi level (methods run: r²SCAN) used 37 vCPU-minutes.", "A calculation may also rest on runs that weren't added for it."]}}